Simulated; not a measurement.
{"formula": "La5Si3", "space_group": "I4/mcm", "property": "magnetic ground state among collinear orders", "method": {"name": "r²SCAN", "program": "dft", "known_error": "On metals with no moment on V to Ni or in an f shell in our tests, it told rightly whether a magnet has a net moment or is an antiferromagnet in 4 of 7, gave moments to 7 of 18 that have no magnetic order, and made weak magnets' moments several times too large. Its competing phases and elements may have used any of our builds. Put on one zero, their energies agreed within 0.13 meV per atom in nine of ten, but about one magnetic run in fifty ended in another state."}, "notes": ["The moments are spins alone, and a site's is that within a sphere whose radius is about 0.4 of its atom's shortest bond.", "A label such as La1 counts that element's sites, in the structure's order.", "A crystal with this formula and space group has been made, but this one began from another, predicted structure, and needn't have the same arrangement of atoms.", "r²SCAN can give a metal moments that are too large, or that the real one lacks, and can choose the wrong order."], "caution": "Some of these results are doubtful; see the notes after them.", "structure": {"cell": {"a": 12.138, "c": 6.177}, "sites": [["La", "4b", 0, 0.5, 0.25], ["La", "16k", 0.0899, 0.2122, 0], ["Si", "4a", 0, 0, 0.25], ["Si", "8h", 0.1577, 0.6577, 0]], "relaxed_in": "r²SCAN", "starting_structure": "a guess, made by putting other elements into a known structure and scaling its cell"}, "values": {"magnetic_order": "antiferromagnetic", "kind_of_order_is_decided_in_this_method": false, "net_moment_μB_per_formula_unit": 0.0, "site_moments_μB": {"La1": [0.24, -0.24], "La2": [0.05, -0.05]}, "list_of_orders": [{"order": "parallel spins", "energy_meV_per_magnetic_atom": 0}, {"order": "the ground state's order (spins opposed in all of the La1–La1 pairs at 8.57 Å)", "energy_meV_per_magnetic_atom": 7.5}, {"order": "spins opposed in 3/4 of the La1–La1 pairs at 8.57 Å", "energy_meV_per_magnetic_atom": 15.2}, {"order": "spins opposed in half of the La1–La1 pairs at 8.57 Å", "energy_meV_per_magnetic_atom": 18.5}]}, "ground_state": {"method": "r²SCAN", "program": "dft", "energy_above_hull_meV_per_atom": 41}, "notes_on_the_results": {"notes": ["By their coarse meshes of k-points, the list's energies can be several meV off.", "The crystal lies 41 meV per atom above another structure of this formula, a measured one (COD 1531377) in space group I4/mcm too but with its atoms arranged differently.", "The magnetic order is undecided, since the lowest states are too close to rank with confidence. One of them has a net moment of 1.1 μB per formula unit, and the values are for another. Spins are parallel out to 6.18 Å, and opposed in all of the La1–La1 pairs at 8.58 Å and in all at 9.12 Å. The spins form alternating (100) layers, 6.1 Å apart.", "This is the lowest state found from ten collinear starts. The list's distances and energies, per magnetic atom, are from rougher runs with fewer k-points, on the structure relaxed from parallel spins. With the two compared states relaxed and with the full k-points, this state lies 0.8 meV per magnetic atom below parallel spins. The list leaves out the state without moments, which lies at +43. The atoms that count as magnetic here are 1/5 of the La."]}}